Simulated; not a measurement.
{"formula": "K4AgU3S8", "space_group": "R-3m", "property": "electric field gradients and quadrupole couplings", "method": {"name": "r²SCAN+rVV10", "program": "dft", "known_error": "In our tests on 74 crystals, none a known magnet or with a U, 83 quadrupole couplings lay typically 10% from the measured ones, but small ones can be far off, and in four salts with nearly degenerate d orbitals Fe's Mössbauer splittings were mostly 1.6 to 3 times too large."}, "notes": ["The gradients are for atoms at rest. Vzz is the tensor's principal value of largest size. A coupling is the size of eQVzz/h, for the isotope's tabulated quadrupole moment Q (Stone, IAEA, INDC(NDS)-0833, 2021). A site's number counts its element's sites in the structure's order.", "Spin–orbit coupling is left out, which can move the gradients at and beside U. In our tests it moved some heavy elements' by next to nothing, and Bi's in Bi₂Se₃ by over half.", "The gradients are those of the magnetic state, whose order, uneven filling of the orbitals or slight distortion can give a site a gradient or an asymmetry that the structure's symmetry forbids. Where it makes a site's atoms differ, the largest is given. An NQR line leaves out the hyperfine field of that order, which would split it.", "The remaining notes are on the crystal's structure and ground state.", "A partly filled 5f shell has several states in r²SCAN, and a calculation can end in one that is up to 0.1 eV per atom above the lowest, with another gap and another ranking of the magnetic orders.", "The ground state's moments on uranium are the spins alone, without the orbital moments that spin–orbit coupling brings. The real moments on uranium, and their order, may be quite different, or they may vanish.", "r²SCAN puts the filled 5f levels of uranium too high and the empty ones too low, which can close a gap, and then makes its magnetic order unreliable.", "r²SCAN+rVV10 can give a metal moments that are too large, or that the real one lacks, and can choose the wrong order."], "caution": "Some of these results are doubtful; see the notes after them.", "values": {"sites": {"K1": {"Vzz_1e21_V_per_m2": -2.24, "asymmetry": 0.0, "Vzz_axis": "along c", "isotope": "39K", "quadrupole_coupling_size_MHz": 3.27, "highest_NQR_line_MHz": 1.63}, "K2": {"Vzz_1e21_V_per_m2": -1.71, "asymmetry": 0.29, "Vzz_axis": "along c", "isotope": "39K", "quadrupole_coupling_size_MHz": 2.5, "highest_NQR_line_MHz": 1.27}, "Ag": {"Vzz_1e21_V_per_m2": 2.64, "asymmetry": 0.0}, "U": {"Vzz_1e21_V_per_m2": null}, "S1": {"Vzz_1e21_V_per_m2": -0.28, "asymmetry": 0.0, "isotope": "33S", "quadrupole_coupling_size_MHz": 0.477, "highest_NQR_line_MHz": 0.238}, "S2": {"Vzz_1e21_V_per_m2": 1.1, "asymmetry": 0.33, "isotope": "33S", "quadrupole_coupling_size_MHz": 1.84, "highest_NQR_line_MHz": 0.936}}}, "structure": {"cell": {"a": 8.124, "c": 21.749}, "sites": [["K", "3a", 0, 0, 0], ["K", "9e", 0.5, 0, 0], ["Ag", "3b", 0, 0, 0.5], ["U", "9d", 0.5, 0, 0.5], ["S", "6c", 0, 0, 0.2355], ["S", "18h", 0.16, 0.84, 0.0984]], "relaxed_in": "r²SCAN+rVV10", "starting_structure": "a calculated one from the Alexandria database"}, "ground_state": {"method": "r²SCAN+rVV10", "program": "dft", "energy_above_hull_meV_per_atom": 44, "magnetic_order": "ferromagnetic", "kind_of_order_is_decided_in_this_method": false}, "notes_on_the_results": {"notes": ["In 10²¹ V/m², Vzz comes out as −8.86 (asymmetry 0.90) at U. That isn't given as a value, since the f shell may be partly filled, and this calculation can't be relied on for which of its orbitals are filled.", "At Ag, S1 and S2, a coarser mesh of k-points may change the gradient by up to a quarter, or by 0.04 × 10²¹ V/m² where it is small.", "Where the asymmetry is near 1, Vzz's sign and axis say little.", "The remaining notes are on the crystal's structure and ground state.", "The magnetic order is undecided, since the lowest states are too close to rank with confidence."]}, "run_times": {"this_property": ["r²SCAN+rVV10 single point with electric field gradients, 2 runs (16 atoms, spin-polarised): 97 s (6×6×6 k-mesh) and 1.9 min (448 k-points) on 16 vCPUs (Intel Xeon)."]}}